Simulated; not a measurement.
{"formula": "K2Al2Si3O10", "space_group": "Fdd2", "property": "electronic permittivity and Born charges", "method": {"name": "HSE06 perturbation theory, with the ions held, on the structure from r²SCAN", "program": "dft", "known_error": "In our tests of HSE06 on 19 crystals without moments, the electronic permittivity was typically 2% from the measured one, and at worst 35% too low."}, "notes": ["The indices and the reflectance, at normal incidence, hold well below the gap and above the vibrations, and the polarisability is by Clausius and Mossotti's relation. A single permittivity is a mean over directions, and the single index and the reflectance follow from the mean electronic permittivity. The principal indices are listed lowest first, and the birefringence is their spread.", "Tensors have x along a and y in the plane of a and b, and a Born tensor is that of the atom at its site's listed position, with a row for each direction of the field. An element's sites are numbered in the structure's order.", "The structure's stability wasn't tested in HSE06.", "The remaining notes are on the crystal's structure and ground state.", "The gap in r²SCAN is typically 20 to 30% too narrow, by our tests."], "structure": {"cell": {"a": 16.891, "b": 18.171, "c": 6.496}, "sites": [["K", "16b", 0.0504, 0.1836, 0], ["Al", "16b", 0.035, 0.0977, 0.4847], ["Si", "8a", 0, 0, 0.8671], ["Si", "16b", 0.1063, 0.4716, 0.7427], ["O", "16b", 0.0422, 0.0637, 0.7353], ["O", "16b", 0.0524, 0.1936, 0.476], ["O", "16b", 0.0613, 0.4193, 0.9046], ["O", "16b", 0.0671, 0.4613, 0.5121], ["O", "16b", 0.1015, 0.057, 0.3095]], "relaxed_in": "r²SCAN", "starting_structure": "a calculated one from the Materials Project"}, "values": {"electronic_permittivity": 2.25, "refractive_index": 1.5, "principal_refractive_indices": [1.492, 1.498, 1.507], "birefringence": 0.015, "reflectance_below_the_gap": 0.04, "electronic_polarisability_Å3_per_formula_unit": 17.5, "electronic_permittivity_tensor": [[2.23, 0, 0], [0, 2.24, 0], [0, 0, 2.27]], "born_charges_e": [{"site": "K", "mean": 1.21, "tensor": [[1.21, 0.01, 0.01], [0.01, 1.21, 0.01], [0, 0.01, 1.21]]}, {"site": "Al", "mean": 2.61, "tensor": [[2.48, 0.51, -0.04], [0.23, 2.72, 0.05], [0.12, 0.04, 2.62]]}, {"site": "Si1", "mean": 3.07, "tensor": [[2.81, -0.08, 0], [0.05, 2.76, 0], [0, 0, 3.65]]}, {"site": "Si2", "mean": 2.95, "tensor": [[2.99, -0.18, 0], [-0.48, 2.89, -0.01], [0.01, 0.15, 2.97]]}, {"site": "O1", "mean": -1.67, "tensor": [[-1.2, -0.33, 0.19], [-0.28, -1.69, 0.42], [0.19, 0.55, -2.12]]}, {"site": "O2", "mean": -1.66, "tensor": [[-1.91, -0.46, -0.08], [-0.46, -1.85, -0.05], [-0.06, -0.04, -1.21]]}, {"site": "O3", "mean": -1.66, "tensor": [[-1.93, -0.27, 0.43], [-0.15, -1.44, 0.24], [0.5, 0.28, -1.59]]}, {"site": "O4", "mean": -1.7, "tensor": [[-1.67, 0.25, -0.64], [0.33, -1.15, 0.18], [-0.71, 0.13, -2.27]]}, {"site": "O5", "mean": -1.63, "tensor": [[-1.37, 0.08, 0.16], [0.22, -2.06, -0.39], [0.2, -0.45, -1.44]]}]}, "ground_state": {"method": "r²SCAN", "program": "dft", "energy_above_hull_meV_per_atom": 23, "magnetic_order": "none"}, "run_times": {"this_property": ["HSE06 single point (34 atoms, 12 k-points): 25 s on 16 vCPUs (AMD EPYC).", "HSE06 DFPT permittivity and Born charges with their ground state (34 atoms, 12 k-points, further k-points of its own for the field's response): 67 s on 32 vCPUs (AMD EPYC).", "Together these used 42 vCPU-minutes."]}}